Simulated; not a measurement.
{"formula": "SnVO(PO4)", "space_group": "P-1", "property": "effective masses", "method": {"name": "r²SCAN+U without spin–orbit coupling or phonons, as the bare bands' conductivity masses, averaged over each edge's carriers at 300 K", "program": "The DFT code and BoltzTraP2 26.3.1", "known_error": "We have no test on magnets or on bands as narrow as its electrons', whose masses depend strongly on the functional and the U, and whose real carriers often hop as small polarons."}, "notes": ["A carrier's mass is the harmonic mean over directions.", "The distance to the next band is the least at one k-point, among the states within 0.1 eV of the edge.", "The moments are held in their order, which a real crystal may have lost at 300 K. Another order, even of nearly the same energy, can halve or double a heavy mass.", "Values are capped at 50 mₑ. A heavier mass is only rough, and the interpolation's noise can make it far too light.", "These masses can depend strongly on the U, and with the same U two codes differed by a quarter in one of our tests. Real carriers in such a crystal may hop as small polarons, which are left out.", "Coordinates of k are in the reciprocal axes of the conventional cell.", "The remaining notes are on the crystal's structure and ground state.", "In our tests on oxides, the gap in r²SCAN with a U missed measured ones by 0.5 eV on average, and was about as often too wide as too narrow.", "r²SCAN+U can choose the wrong magnetic order, or give one to a crystal that really has none."], "caution": "Some of these results are doubtful; see the notes after them.", "structure": {"cell": {"a": 5.269, "b": 6.575, "c": 6.868, "alpha": 112.88, "beta": 107.64, "gamma": 95.55}, "sites": [["Sn", "2i", 0.099, 0.2779, 0.0305], ["V", "2i", 0.3414, 0.8649, 0.741], ["P", "2i", 0.3249, 0.3074, 0.6037], ["O", "2i", 0.0695, 0.2632, 0.3957], ["O", "2i", 0.2635, 0.1661, 0.7259], ["O", "2i", 0.2774, 1.0031, 0.0377], ["O", "2i", 0.4079, 0.5639, 0.771], ["O", "2i", 0.4353, 0.7575, 0.4695]], "relaxed_in": "r²SCAN+U (U = 1 eV on V)", "starting_structure": "a calculated one from the Materials Project"}, "values": {"electron_mass_mₑ": 10, "electron_masses_by_direction_mₑ": {"at 24° from the normal to the bc plane": 5.0, "at 44° from the normal to the ac plane": 17, "at 30° from c": 33}, "electron_density_of_states_mass_mₑ": 11, "effective_density_of_conduction_states_at_300_K_per_cm3": 9e+20, "conduction_bottom_at": "Γ", "distance_to_the_next_conduction_band_of_its_spin_eV": 1.16, "hole_mass_mₑ": 2.3, "hole_masses_by_direction_mₑ": {"at 2° from b": 0.81, "at 8° from a": 12, "normal to the ab plane": "over 50"}, "hole_density_of_states_mass_mₑ": 7.3, "effective_density_of_valence_states_at_300_K_per_cm3": 5e+20, "valence_top_at": "zone-boundary point k = (0.5, 0, −0.5)", "distance_to_the_next_valence_band_of_its_spin_eV": 0.63}, "ground_state": {"method": "r²SCAN+U", "program": "dft", "energy_above_hull_meV_per_atom": 0, "magnetic_order": "antiferromagnetic", "kind_of_order_is_decided_in_this_method": false}, "notes_on_the_results": {"notes": ["Holes, whose edge lies at the zone-boundary point k = (0.5, 0, −0.5): 0.81 mₑ at 2° from b, 12.3 at 8° from a and 230 normal to the ab plane, with a harmonic mean of 2.28. Their density-of-states mass, with all bands and valleys, is 7.35 mₑ. At the edge's own wavevector, the next band of its spin lies 0.77 eV lower. Among the states within 0.1 eV of the edge, that vertical distance falls to about 0.63 eV.", "The gap of these bands, 1.12 eV, is well under HSE06's, 2.27, but HSE06 can overstate the gaps of such compounds, so either may be the nearer.", "The remaining notes are on the crystal's structure and ground state.", "The magnetic order is undecided, since the lowest states are too close to rank with confidence.", "The gap depends on the order: in r²SCAN+U and on the same k-points, another state, with a net moment of 2.0 μB per formula unit, has a gap that is 0.32 eV narrower."]}, "run_times": {"this_property": ["r²SCAN+U single point with band energies, 6 runs (16 atoms, 210 k-points, spin-polarised): from 63 s (bands at 2 k-points) to 99 s (bands at 266 k-points) on 16 vCPUs (AMD EPYC), summing to 8.4 min.", "BoltzTraP2, band interpolation and Boltzmann transport (16 atoms, 4 bands, 682 irreducible k-points): 12 s on 4 vCPUs (Intel Xeon).", "Together these used 2.3 vCPU-hours."]}}